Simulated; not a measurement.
{"formula": "C15H13Cl4N3Zn", "space_group": "Imm2", "property": "band gap", "method": {"name": "HSE06, without phonons or spin–orbit coupling, but for the values that name the coupling", "program": "dft", "known_error": ""}, "notes": ["Coordinates of k are in the reciprocal axes of the conventional cell."], "structure": {"cell": {"a": 6.847, "b": 13.557, "c": 9.363}, "sites": [["N", "2a", 0, 0, 0], ["N", "4d", 0, 0.1577, 0.1603], ["H", "2a", 0, 0, 0.5889], ["H", "4d", 0, 0.0859, 0.1948], ["H", "4d", 0, 0.1584, 0.7226], ["H", "4d", 0, 0.2053, 0.3688], ["H", "4d", 0, 0.2872, 0.8573], ["H", "4d", 0, 0.3833, 0.2962], ["H", "4d", 0, 0.4214, 0.0314], ["Zn", "2b", 0, 0.5, 0.7017], ["C", "2a", 0, 0, 0.7047], ["C", "4d", 0, 0.0849, 0.9283], ["C", "4d", 0, 0.0886, 0.7793], ["C", "4d", 0, 0.1738, 0.0185], ["C", "4d", 0, 0.2289, 0.2585], ["C", "4d", 0, 0.2704, 0.9706], ["C", "4d", 0, 0.3262, 0.2156], ["C", "4d", 0, 0.3464, 0.07], ["Cl", "4c", 0.2388, 0, 0.3514], ["Cl", "4d", 0, 0.356, 0.5801]], "relaxed_in": "r²SCAN+rVV10", "starting_structure": "a measured one from the Crystallography Open Database"}, "values": {"band_gap_eV": 3.3, "gap_type": "direct", "valence_top_at": "zone-boundary point k = (0, 1, 0)", "conduction_bottom_at": "zone-boundary point k = (0, 1, 0)", "least_direct_gap_eV": 3.3, "band_gap_with_spin_orbit_eV": 3.3}, "ground_state": {"method": "r²SCAN+rVV10", "program": "dft", "energy_above_hull_meV_per_atom": 201, "band_gap_eV": 2.39, "magnetic_order": "none"}, "notes_on_the_results": {"notes": ["Spin–orbit coupling doesn't change the gap in r²SCAN on this structure, and so is taken not to change HSE06's."]}, "run_times": {"this_property": ["HSE06 single point (36 atoms, 32 k-points): 31 s on 16 vCPUs (AMD EPYC).", "r²SCAN single point (36 atoms, 24 k-points): 10 s on 4 vCPUs (AMD EPYC).", "r²SCAN single point (36 atoms, 96 k-points): 7 s on 16 vCPUs (AMD EPYC).", "r²SCAN single point with band energies, 2 runs (36 atoms, 24 k-points): 9 s (bands at 20 k-points) and 10 s (bands at 58 k-points) on 16 vCPUs (AMD EPYC).", "r²SCAN+SOC single point with band energies (36 atoms, 24 k-points, with a search for the band edges over many further k-points): 73 s on 16 vCPUs (Intel Xeon).", "Together these used 35 vCPU-minutes.", "Of these, the runs added for a study of the band edges with spin–orbit coupling (methods run: r²SCAN, r²SCAN+SOC) used 27 vCPU-minutes.", "A calculation may also rest on runs that weren't added for it."]}}